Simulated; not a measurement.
{"formula": "Sc4PdAl12", "space_group": "Im-3m", "property": "relaxed structure and formation energy", "method": {"name": "r²SCAN", "program": "dft", "known_error": "On alloys and other crystals with few anions or none in our tests, it missed measured formation enthalpies by 0.05 eV per atom and volumes by 1.5% on average. Its competing phases and elements may have used any of our builds. Put on one zero, their energies agreed within 0.13 meV per atom in nine of ten, but about one magnetic run in fifty ended in another state."}, "notes": ["A learned potential took the relaxation's first steps, and DFT finished it. No distortion of lower symmetry was looked for, except any that an order of spins or orbitals brings, so the crystal may be unstable against one.", "The hull is built from a list of measured and predicted phases of these elements, in the same method. Most of those were relaxed by a learned potential and then loosely by DFT, which in a few left the potential's cell as it was.", "In our tests the cohesive energies of 22 transition metals missed by 0.4 eV per atom on average, and a compound carries its elements' errors in proportion.", "The states at the Fermi level are averaged over about 0.1 eV.", "A label such as Al1 counts that element's sites, in the structure's order.", "The formation energy is relative to hcp Sc (ferromagnetic in r²SCAN, unlike the real metal; the moments lower that metal by about 40 meV per Sc atom), fcc Pd (ferromagnetic in r²SCAN, unlike the real metal; the moments lower that metal by about 10 meV per Pd atom) and fcc Al.", "Our list of phases has no other structure of this formula, so none was compared."], "structure": {"cell": {"a": 8.377}, "sites": [["Sc", "8c", 0.25, 0.25, 0.25], ["Pd", "2a", 0, 0, 0], ["Al", "12d", 0.25, 0, 0.5], ["Al", "12e", 0.2912, 0, 0]], "relaxed_in": "r²SCAN", "before_relaxation": {"source": "a calculated one from the Alexandria database", "space_group": "Im-3m", "cell": {"a": 8.419}, "sites": [["Sc", "8c", 0.25, 0.25, 0.25], ["Pd", "2a", 0, 0, 0], ["Al", "12d", 0.25, 0, 0.5], ["Al", "12e", 0.2916, 0, 0]]}}, "values": {"formation_energy_eV_per_atom": -0.516, "energy_above_hull_meV_per_atom": 33, "cohesive_energy_eV_per_atom": 4.24, "band_gap_eV": 0.0, "states_at_fermi_level_per_eV_per_atom": 0.26, "unenhanced_sommerfeld_coefficient_mJ_per_K2_per_mol_of_atoms": 0.61, "density_g_per_cm3": 3.45, "volume_Å3_per_atom": 17.29, "magnetic_order": "none", "dimensions_of_bonding": 3, "is_polar": false, "nearest_neighbours_Å": {"Pd–Al": 2.44, "Al–Al": 2.73, "Sc–Al": 2.96}, "neighbours": {"Sc": "12 Al (6 at 2.96 and 6 at 2.98 Å) [cuboctahedron]", "Pd": "6 Al at 2.44 Å [octahedron]", "Al1": "8 Al (4 at 2.73 and 4 at 2.96 Å) and 4 Sc at 2.96 Å [cuboctahedron]", "Al2": "1 Pd at 2.44 Å, 4 Al at 2.73 Å and 4 Sc at 2.98 Å"}, "shortest_distances_of_other_pairs_Å": {"Sc–Pd": 3.63}, "lowest_mixture_of_other_formulas": [{"formula": "ScAl3", "space_group": "Pm-3m", "share_of_atoms": 0.762, "formation_energy_eV_per_atom": -0.481, "structure_is_from": "the Materials Project"}, {"formula": "ScPdAl2", "space_group": "Cmcm", "share_of_atoms": 0.135, "formation_energy_eV_per_atom": -0.809, "structure_is_by_analogy": true}, {"formula": "Sc4Pd9Al24", "space_group": "P-1", "share_of_atoms": 0.104, "formation_energy_eV_per_atom": -0.713, "structure_is_by_analogy": true}], "energy_above_that_mixture_meV_per_atom": 33}, "notes_on_the_results": {"notes": ["The relaxed crystal is itself among the listed phases, one from Alexandria.", "No lower state came from starting with parallel or opposed spins."]}, "run_times": {"relaxation_and_ground_state": ["The learned potential PET-MAD, first guess at the structure, which DFT may not use (17 atoms): 12 s on 4 vCPUs (AMD EPYC).", "r²SCAN single point, 6 runs (17 atoms): from 7 s (5×5×5 k-mesh, light settings) to 14 s (7×7×7 k-mesh) on 4 vCPUs (AMD EPYC), summing to 61 s.", "r²SCAN single point, 3 runs (spin-polarised, light settings): from 8 s to 15 s (both of those: 34 atoms, 54 k-points) on 16 vCPUs (AMD EPYC), summing to 32 s.", "r²SCAN relaxation (17 atoms, 5×5×5 k-mesh, 4 steps): 6 s on 16 vCPUs (AMD EPYC).", "r²SCAN single point with band energies (17 atoms, 6×6×6 k-mesh, bands at 47 k-points): 5 s on 16 vCPUs (AMD EPYC).", "Together these used 16 vCPU-minutes."]}}